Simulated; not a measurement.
{"formula": "CaMgCo2F8", "space_group": "Cmmm", "property": "lattice thermal conductivity", "of": {"temperature_K": 300}, "method": {"name": "harmonic phonons by finite displacements in r²SCAN+U", "program": "Our DFT code for the forces and phonopy 4.13 for the interpolation, with our own scripts for the force constants and sums", "known_error": "In our tests of r²SCAN, 11 of 136 crystals with a measured structure had an imaginary mode, and in 7 crystals whose lowest mode was at 20i to 73i cm⁻¹, VASP's lay within 9 cm⁻¹ of it."}, "notes": ["Its magnetic state has less symmetry than its space group, as has any distortion that comes with it, which can split modes, and where it makes two kinds of one named point, the softer is listed.", "Wavevectors q are in the reciprocal axes of the conventional cell.", "The remaining notes are on the crystal's structure and ground state.", "In our tests on five chlorides and bromides, the gap in r²SCAN with a U was up to 1.5 eV too narrow. We have tested no fluoride, whose gap may be several eV too narrow.", "r²SCAN+U can choose the wrong magnetic order, or give one to a crystal that really has none."], "structure": {"cell": {"a": 6.7, "b": 6.831, "c": 6.514}, "sites": [["Ca", "2a", 0, 0, 0], ["Mg", "2d", 0, 0, 0.5], ["Co", "4l", 0, 0.5, 0.2604], ["F", "4i", 0, 0.3216, 0], ["F", "4j", 0, 0.2992, 0.5], ["F", "8o", 0.2, 0, 0.2747]], "relaxed_in": "r²SCAN+U (U = 2.3 eV on Co)", "starting_structure": "a calculated one from the Alexandria database"}, "values": {"conductivity_W_per_m_K": null}, "ground_state": {"method": "r²SCAN+U", "program": "our DFT code", "energy_above_hull_meV_per_atom": 39, "magnetic_order": "antiferromagnetic"}, "notes_on_the_results": {"notes": ["No conductivity was calculated, since the Boltzmann equation needs every phonon to be real.", "There are imaginary modes at 1 of the 8 wavevectors that were calculated. The lowest calculated mode is 49i cm⁻¹ at the zone-boundary point q = (1, 0, 0). It has 100% of its kinetic energy on F, and moves the atoms mostly along a. F moves furthest. So the crystal would distort at 0 K, unless zero-point motion prevents it. Heat can make such a structure stable, which harmonic phonons can't show."]}, "run_times": {"this_property": ["Our DFT code, r²SCAN+U single point (24 atoms, 32 k-points, spin-polarised): 39 s on 4 vCPUs (AMD EPYC).", "Our DFT code, r²SCAN+U single point, 101 runs (spin-polarised): from 20 s (24 atoms, 32 k-points) to 82 s (48 atoms, 16 k-points) on 16 vCPUs (AMD EPYC), summing to 83 min.", "Our DFT code, PBEsol+U single point, 4 runs (24 atoms, spin-polarised): from 9 s (16 k-points, light settings) to 21 s (32 k-points) on 4 vCPUs (AMD EPYC), summing to 58 s.", "Our DFT code, PBEsol+U single point (24 atoms, 120 k-points, spin-polarised): 16 s on 16 vCPUs (AMD EPYC).", "Our DFT code, PBEsol+U search for the lowest filling of the orbitals, 2 runs (24 atoms, 12 k-points, spin-polarised, light settings): 7 to 86 s each on 4 vCPUs (AMD EPYC).", "Our DFT code, PBEsol+U relaxation (24 atoms, 32 k-points, spin-polarised, 5 steps): 13 s on 16 vCPUs (AMD EPYC).", "Our DFT code, PBEsol+U single point with band energies, 2 runs (24 atoms, 120 k-points, spin-polarised): 20 s (bands at 20 k-points) and 35 s (bands at 93 k-points) on 16 vCPUs (AMD EPYC).", "Our DFT code, PBEsol+U DFPT permittivity and Born charges with their ground state (24 atoms, 32 k-points, spin-polarised): 3.9 min on 16 vCPUs (AMD EPYC).", "phonopy, phonon spectrum and thermal properties from given force constants (12 atoms): 8 s on 4 vCPUs (Intel Xeon).", "phonopy, phonon density of states from given force constants (12 atoms): 3 s on 4 vCPUs (Intel Xeon).", "Together these used 24 vCPU-hours."]}}